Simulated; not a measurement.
{"step": "SiH2N(CH3)2* → N(CH3)2* + SiH2*", "face": "Mo₃Si(110)", "about": "Part of a network of reactions for the thermal atomic layer deposition of Mo3Si on itself. The slab was cut from the crystal at rev-vdW-DF2's lattice (a = 4.891 Å), and is 6.7 Å thick, with its lowest 44% of atoms held and Si outermost. In rev-vdW-DF2 it had the lowest surface energy of 15 endings of 5 low-index faces that aren't polar, each in its smallest cell, at chemical potentials midway between those of the film's equilibria with its two neighbouring solids. In rev-vdW-DF2's tests of this slab with Cl, CO and an adatom, a finer k-mesh than the energies' moved an energy of adsorption by up to 0.008 eV (0.5%), a wider cell (where the site was the same) by 0.005 eV (0.3%), and more held layers by 0.05 eV (3.1%), where the percentages are of those energies' mean size.", "method": "Plane-wave PAW DFT in our DFT code. rev-vdW-DF2 made the structures and vibrations, from starts that learned potentials proposed, and r²SCAN+rVV10, optB88-vdW and RPBE are single points on those structures. optB88-vdW is close kin to rev-vdW-DF2, so their agreement shows little, and RPBE has no dispersion, so it binds large fragments too weakly. A star marks what is adsorbed. Each fragment is alone in its cell on a clean face, where a film that grows is crowded and rough. Energies are electronic, with no zero-point energy unless they say so. The slab is Mo48Si24, with its lowest 32 atoms held, in a cell of 1.35 nm² by 22.5 Å, with a dipole correction. Its k-mesh is 2×2 shifted for structures and 3×3 shifted for energies, which are extrapolated from a Gaussian smearing of 0.2 eV. Each energy had a search for lower electronic states. rev-vdW-DF2's also tested for a magnet, and the other methods have spin only where it found one. Wavenumbers are with the slab held still, so by the reduced mass the stretch of a bond to one of its atoms is too low, by up to about half where that atom is much the lighter. Reactants and products are each at their lowest found, and apart, from runs that aren't among those timed here. Atoms count as bonded within 1.22 times the sum of their covalent radii plus 0.1 Å, and hollows of different stacking aren't told apart.", "search": "The learned potential PET-MAD began 18 scans and 40 guesses with the bonds half made, and refined the lowest, which it also tried at 24 other places. Another learned potential climbed from 32 copies of the lowest tops. DFT tried 1 of the lowest paths, and a lower one may exist. Moves between sites and conformers are taken to be faster than the step. One calculator jumped between all these structures, which is the likely cause of any warning on its trajectory's energy.", "known_errors": ["Against 15 barriers of small molecules on Ru, Rh, Ir and NiAl, derived from measurements (three are those of functionals that match molecular beams, one of them RPBE), the mean absolute error was 0.41 eV (46% of the mean size) in rev-vdW-DF2, 0.50 (55%) in r²SCAN+rVV10, 0.35 (39%) in optB88-vdW and 0.16 (18%) in RPBE. On average rev-vdW-DF2 put the 7 from the gas 0.56 eV (77%) too low, the 5 splittings on the surface 0.29 eV (31%) too low and the 3 recombinations 0.28 eV (22%) too high. In rev-vdW-DF2, 29 differences between them of over 0.2 eV (0.87 on average) were 58% off, and 86% had the right sign. So rev-vdW-DF2 missed our pass mark (0.2 eV and 25%, with differences under 50% off and 85% right in sign). RPBE met it. Trends between faces are barely tested. No measured case had a halogen, a precursor or a large ligand, or was on Mo or a silicide.", "A random 162 steps were searched again on PET-MAD alone, about three times as hard and from another seed. In rev-vdW-DF2 its top was over 0.1 eV lower (about 14% of a typical barrier) in 24, and that much higher in 11. Only 10 of the lower ones were converged saddles that lead to the products, and those were at most 0.5 eV lower.", "As a test of the program alone, VASP made r²SCAN+rVV10 single points on the same structures for 1099 steps of smaller fragments without spin. Its barriers differed from our DFT code's by a mean 0.004 eV (0.6% of their mean size), and by at most 0.03."], "outcome": "The top is a saddle that was converged on DFT's forces, with a negative curvature along its mode. DFT relaxations from its two sides gave the structures before and after it. Those could stop at 0.05 eV/Å, so either may be a shelf and no true minimum.", "top_above_the_reactants_eV": {"rev-vdW-DF2": 0.78, "r²SCAN+rVV10": 0.79, "optB88-vdW": 0.87, "RPBE": 0.78, "range": "0.09 eV, 11% of their mean size (0.09 eV without RPBE)"}, "reaction_energy_eV": {"rev-vdW-DF2": 0.28, "r²SCAN+rVV10": 0.33, "optB88-vdW": 0.29, "RPBE": 0.32, "range": "0.05 eV, 16% of their mean size (0.05 eV without RPBE)", "signs": "agree"}, "rates": {"about": "By transition-state theory, at kT/h over the highest in free energy of the top and the two sides, with no tunnelling, diffusion or count of equivalent paths. Where two fragments meet, a constant is per site, and is to be multiplied by both coverages. The adsorbate's atoms vibrate harmonically on a rigid slab, with imaginary modes and those under 50 cm⁻¹ raised to that, which understates the entropy of what is loosely bound.", "°C": [200, 300, 400], "forward": {"rev-vdW-DF2_zero_point_change_to_the_top_eV": -0.09, "rev-vdW-DF2_prefactor_over_the_top_at_300_°C_per_s": "4.8e+13", "log10_rate_constant_per_s": {"rev-vdW-DF2": [6.3, 7.7, 8.6], "r²SCAN+rVV10": [6.1, 7.5, 8.5], "optB88-vdW": [5.3, 6.9, 8.0], "RPBE": [6.2, 7.6, 8.6], "range": [1.0, 0.8, 0.6], "range_without_RPBE": [1.0, 0.8, 0.6]}}, "backward": {"rev-vdW-DF2_zero_point_change_to_the_top_eV": -0.05, "rev-vdW-DF2_prefactor_over_the_top_at_300_°C_per_s": "2.5e+13", "log10_rate_constant_per_s": {"rev-vdW-DF2": [8.6, 9.5, 10.1], "r²SCAN+rVV10": [8.9, 9.8, 10.4], "optB88-vdW": [7.7, 8.8, 9.5], "RPBE": [9.0, 9.8, 10.4], "range": [1.3, 1.0, 0.9], "range_without_RPBE": [1.2, 1.0, 0.9]}}}, "in_rev-vdW-DF2": {"apart": {"SiH2N(CH3)2*": "N to 1 Si; Si to 2 Mo and 2 Si; H to 1 Mo", "N(CH3)2*": "N to 1 Mo and 1 Si", "SiH2*": "Si to 2 Mo and 2 Si; H to 1 Mo"}, "along_the_path": {"before": {"eV_against_the_top_on_the_structures_mesh": -0.51, "parting_N5–Si10_Å": 1.92, "bonded": "N to 1 Si; Si to 3 Mo and 2 Si; H to 1 Mo"}, "top": {"eV_against_the_top_on_the_structures_mesh": 0.0, "parting_N5–Si10_Å": 2.84, "bonded": "N to 1 Si; Si to 3 Mo and 2 Si; H to 1 Mo"}, "after": {"eV_against_the_top_on_the_structures_mesh": -0.29, "parting_N5–Si10_Å": 4.18, "bonded": "N to 1 Mo and 1 Si; Si to 3 Mo and 2 Si; H to 1 Mo"}}, "at_the_top": {"bonds_to_the_slab_Å": {"N5–Si(s)": [1.78], "Si10–Mo(s)": [2.39, 2.64, 2.72], "Si10–Si(s)": [2.49, 2.83], "H11–Mo(s)": [1.75]}, "own_bonds_Å": {"C1–N5": 1.46, "N5–C6": 1.45, "Si10–H12": 1.49}, "bader_charge_e": -0.88, "bader_charges_e": {"C1": 0.33, "N5": -1.4, "C6": 0.34, "Si10": 0.75}, "work_function_eV": {"clean": 4.7, "with_it": 4.32}, "d_band_centre_of_the_bonded_atoms_when_clean_eV": -0.36, "largest_move_of_a_slab_atom_Å": 0.18, "wavenumbers_cm-1": "133i 73 85 111 121 181 229 257 274 285 328 414 495 527 603 637 936 1039 1068 1110 1148 1232 1384 1405 1414 1425 1435 1454 1722 2131 2876 2880 2920 2927 2988 3000", "structure_Å": "C1 0.00 0.00 2.88; H2 -0.41 0.69 3.64; H3 -0.84 -0.50 2.38; H4 0.60 -0.77 3.40; N5 0.81 0.73 1.91; C6 1.98 1.34 2.52; H7 2.69 0.59 2.91; H8 1.67 2.00 3.36; H9 2.51 1.96 1.78; Si10 -0.67 2.88 0.80; H11 -1.88 1.33 1.23; H12 -0.60 3.24 2.25; Si(s) 0.59 0.43 0.17; Mo(s) -1.43 4.06 -1.52; Mo(s) 0.61 2.61 -1.49; Mo(s) -1.89 1.30 -0.52; Si(s) 0.65 4.85 0.05"}}, "notes": ["Past the top further bonds part, to give N(CH3)2* + SiH* + H*, so the path doesn't end at the equation's products, and any backward rate follows only from detailed balance."], "run_times": ["a search for a fragment's poses with the learned potential PET-MAD (84 atoms): 786 s on 16 vCPUs (Intel Xeon).", "a search for a step's saddles with the learned potential PET-MAD (84 atoms): 778 s on 16 vCPUs (AMD EPYC).", "rev-vdW-DF2 search for a saddle and its ends in our DFT code, with the learned potential PET-MAD choosing the steps (84 atoms): 359 s on 16 vCPUs (AMD EPYC).", "rev-vdW-DF2 relaxation of a slab in our DFT code (72 atoms): 31 s on 16 vCPUs (AMD EPYC).", "rev-vdW-DF2 single point on a slab in our DFT code, with a search for lower electronic states, 3 runs (72 to 84 atoms): 19 to 259 s each on 16 vCPUs (AMD EPYC).", "r²SCAN+rVV10 single point on a slab in our DFT code, with a search for lower electronic states, 2 runs (72 to 84 atoms): 95 to 136 s each on 16 vCPUs (AMD EPYC).", "optB88-vdW single point on a slab in our DFT code, with a search for lower electronic states, 2 runs (72 to 84 atoms): 30 to 51 s each on 16 vCPUs (AMD EPYC).", "RPBE single point on a slab in our DFT code, with a search for lower electronic states, 2 runs (72 to 84 atoms): 37 to 39 s each on 16 vCPUs (AMD EPYC).", "searches for saddles and their ends with a learned potential, and not DFT (84 atoms): 49 s on one shared H100.", "rev-vdW-DF2 force constants of an adsorbate by finite differences in our DFT code, 2 runs (84 atoms): 712 to 877 s each on 16 vCPUs (AMD EPYC)."]}